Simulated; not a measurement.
{"formula": "Mg4NiIr", "space_group": "P4/mmm", "property": "optical response and colour of a metal", "method": {"name": "r²SCAN", "program": "dft", "known_error": "In our tests on 21 metals, its reflectance near 633 nm missed the measured one by 4 percentage points in the median, but by 19 to 28 in copper, TiN and AuAl₂, and in an earlier test by 38 in VN."}, "notes": ["The spectrum is that of independent particles, without local fields or spin–orbit coupling. The free electrons' damping isn't calculated, but taken as 0.1 eV. The transitions between bands are smeared by 0.1 eV, and their lifetimes, which would smooth peaks and dips, are left out.", "A reflectance is a flat surface's at normal incidence, and the colour is that of its mirror reflection in daylight. They and ε are means over polarisations. The film is free-standing and has that mean ε, and the sunlight is AM1.5G. The sphere is far smaller than the wavelength, and a value for a range is a mean over photon energy. The dip is the lowest clear local minimum from 390 to 750 nm, and its place is only rough.", "These are the figures of the magnetic order that is given, and can change much with that order. The plasma energy and colour can be far off if the moments are false.", "The lowest plasmon is taken as the first energy at which ε₁ rises through zero with an ε₂ under 2, or under 5 if that zero is sharp. The strongest peak of energy loss can lie far higher. Over 8 eV ε₁ often grazes zero, so the plasmon can be many eV wide, and another zero could have counted. Its energy hasn't been tested against measurement."], "caution": "The crystal's structure or ground state is in some doubt; see the notes after the results.", "structure": {"cell": {"a": 3.145, "c": 10.104}, "sites": [["Mg", "2g", 0, 0, 0.3565], ["Mg", "2h", 0.5, 0.5, 0.143], ["Ni", "1a", 0, 0, 0], ["Ir", "1d", 0.5, 0.5, 0.5]], "relaxed_in": "r²SCAN", "starting_structure": "a calculated one from the Alexandria database"}, "values": {"unscreened_plasma_energy_of_free_electrons_eV": 4.91, "least_unscreened_plasma_energy_over_polarisations_eV": 4.85, "polarisation_of_plasmon_and_onset": "none, as they are those of the mean ε", "lowest_plasmon_eV": 13.71, "interband_onset_eV": null, "reflectance_percent": {"450 nm": 52, "550 nm": 50, "633 nm": 53, "650 nm": 54}, "permittivity_at_633_nm": {"ε1": -2.5, "ε2": 15}, "dip_in_reflectance": {"wavelength_nm": 520, "reflectance_percent": 49}, "interband_ε2": {"0.5 eV": 45, "0.75 eV": 24, "1 eV": 20, "1.25 eV": 18, "1.5 eV": 18, "2 eV": 15, "3 eV": 15, "5 eV": 4.7}, "plasmonic_quality_−ε1/ε2_at_633_nm": 0.16, "colour_CIELAB": {"L*": 76, "a*": 3, "b*": -2, "C*": 4}, "sunlight_absorbed_by_an_opaque_piece_percent": 40, "daylight_through_a_10_nm_film_percent": 29, "width_of_hyperbolic_range_eV": 0.0, "absorption_of_a_small_sphere_in_water_um2_per_um3": {"400 to 700 nm": 16, "700 to 1350 nm": 7.1}, "mean_interband_ε2_from_800_to_2500_nm": 22}, "ground_state": {"method": "r²SCAN", "program": "dft", "energy_above_hull_meV_per_atom": 74, "magnetic_order": "antiferromagnetic", "kind_of_order_is_decided_in_this_method": false}, "notes_on_the_results": {"notes": ["The free electrons' plasma energy is 4.91 eV (4.9 across c and 5.0 along c). The mean ε₁ first rises through zero at 2.36 eV, but with an ε₂ of 15 that is too damped to count as a plasmon. The lowest zero that is sharp, or has little loss, is the plasmon at 13.71 eV.", "The mean ε₂ of the transitions between bands is already over 1 at 0.3 eV, the lowest energy that is looked at, so no onset is given. A clear window, in which it stays under 1 just above the plasmon, is looked for only where the plasmon lies under 5 eV.", "At 633 nm, depending on the polarisation, it reflects 50% across c and 57% along c, a contrast of 7 points.", "The absorption of a small sphere of it in water has no strong, clear peak between 0.5 and 5 eV, but rises to 116 μm² per μm³ by 5 eV. The sphere's plasmon needs ε₁ near −3.5 and a small ε₂.", "From 2.26 eV to 2.72 eV, ε₁ is negative for one polarisation and positive for another. But to count as hyperbolic it has to be larger in size than ε₂ in both, and no such range is 0.05 eV wide. Within that stretch it comes nearest at 2.44 eV, where ε is 1.2 + 15i across c and −2.4 + 17i along c.", "The remaining notes are on the crystal's structure and ground state.", "The magnetic order is undecided, since the lowest states are too close to rank with confidence. DFT often gives a metal weak moments that the real one lacks, so this one's may not be real."]}, "run_times": {"this_property": ["r²SCAN single point with independent-particle optics (12 atoms, 484 k-points, 242-point k-mesh for the optics, 157 bands, k·p interpolation between the k-points, spin-polarised): 70 s on 16 vCPUs (Intel Xeon)."]}}